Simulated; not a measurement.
{"formula": "Y3RuO7", "space_group": "C222_1", "property": "lattice thermal conductivity", "of": {"temperature_K": 600}, "method": {"name": "the phonons' Boltzmann equation with three-phonon, four-phonon and isotope scattering but none by spins, and wave-like tunnelling between branches, on forces from r²SCAN", "program": "The DFT code, phono3py 4.13 and FourPhonon 1.3, with our own scripts for the force constants", "known_error": "In our tests near 300 K, some in PBEsol, crystals that were too anharmonic for this method or had imaginary modes came out at 0.3 to 4 times the measured value."}, "notes": ["The crystal is taken as perfectly ordered, and any mixing of its elements on one kind of site, as in a solid solution, would usually lower the conductivity, and greatly if their masses differ widely.", "The forces are those of the antiferromagnetic state that was calculated, at 0 K. Heat that the spins carry is left out, and so is their scattering of phonons. That scattering would lower the lattice's part, above all where the spins are disordered. In our test at 300 K, MnF₂, MnO and MnTe, and NiO and Fe₂O₃ with a U, came out at 0.7 to 1.4 times their measured conductivities, but Cr₂O₃ at 3.4 times.", "An element's sites are numbered in the order in which the structure lists them.", "Wavevectors q are in the reciprocal axes of the conventional cell. After ≡ comes the shortest equivalent one.", "The remaining notes are on the crystal's structure and ground state.", "r²SCAN can choose the wrong magnetic order, or give one to a crystal that really has none."], "caution": "Some of these results are doubtful; see the notes after them.", "values": {"conductivity_W_per_m_K": null}, "structure": {"cell": {"a": 7.414, "b": 10.412, "c": 7.361}, "sites": [["Y", "4a", 0.0211, 0, 0], ["Y", "8c", 0.2329, 0.2682, 0.7542], ["Ru", "4a", 0.5002, 0, 0], ["O", "4b", 0, 0.1301, 0.25], ["O", "4b", 0, 0.5664, 0.25], ["O", "4b", 0, 0.8622, 0.25], ["O", "8c", 0.1871, 0.3752, 0.0341], ["O", "8c", 0.2, 0.3773, 0.4739]], "relaxed_in": "r²SCAN", "starting_structure": "a calculated one from the Alexandria database"}, "ground_state": {"method": "r²SCAN", "program": "dft", "energy_above_hull_meV_per_atom": 0, "magnetic_order": "antiferromagnetic"}, "notes_on_the_results": {"notes": ["The conductivity isn't settled, since at 600 K the calculated widths of its phonons are on average 12.8% of their frequencies, and we trust this perturbation theory only up to 8%. Without four-phonon scattering, whose calculated rates are unsure once they are so high, the mean width would be 8.1%. The fitted force constants give no imaginary phonon.", "The solution itself came to 1.42 W/(m K), as a mean over directions. That and the figures below may be far off, and count as no values. In our tests, crystals that were too anharmonic mostly came out at 0.4 to 0.9 times their measured conductivities, but CuI at 4 times. The force constants were fitted to the forces in 70 randomly displaced supercells, with Born charges found by perturbation theory with PBEsol+U, on the crystal as relaxed in that, with a U of 3.5 eV on Ru.", "By direction, the solution came to 1.20 W/(m K) along a, 1.26 along b and 1.81 along c.", "The heat capacity is 3.00 MJ/(m³ K). In displacements as large as classical thermal motion's, the cubic forces are 20% of the harmonic ones. The strongest bonds set that figure, which says little of a loosely held atom. Over all the modes, most of which carry little heat, the phonons' widths are on average 12.8% of their frequencies, and would be 8.1% without four-phonon scattering. Four-phonon collisions make 27% of the scattering of those that carry the heat.", "Half of the heat is carried by phonons below 121 cm⁻¹, and nine tenths below 461, in a spectrum that reaches 773. Half is carried by free paths of over 1.0 nm, in modes that hold 1.5% of the heat capacity. Half is carried by phonons that are faster than 2.6 km/s, and half by those that live longer than 0.48 ps. These medians follow whichever modes still carry the heat, so more scattering can raise them.", "By frequency, in steps of 100 cm⁻¹ from zero, the shares of the heat are 46, 23, 12, 7, 5 and 3%, with 5% above 600. By branch, counted from the lowest at each wavevector, the first 6 carry 12, 24, 5, 1, 4 and 1%, and the other 60 together 52%.", "These are the 8 modes with the largest shares of the heat on this mesh of 250 wavevectors, each with its number of equivalent wavevectors, its frequency, speed and lifetime, and their joint share: branch 2 at q = (0, 0, 1/5), ×2, 38 cm⁻¹, 4.1 km/s, 11 ps, 8.2%; branch 2 at q = (0, 1/5, 1/5), ×4, 44 cm⁻¹, 3.7 km/s, 7.1 ps, 6.7%; branch 1 at q = (0, 0, 1/5), ×2, 35 cm⁻¹, 3.7 km/s, 8.3 ps, 5.0%; branch 5 at q = (0, 1/5, 1/5), ×4, 82 cm⁻¹, 6.2 km/s, 0.96 ps, 2.5%; branch 1 at q = (0, 1/5, 0), ×2, 24 cm⁻¹, 3.8 km/s, 6.4 ps, 2.5%; branch 2 at q = (1/5, 0, 0), ×2, 35 cm⁻¹, 3.7 km/s, 3.2 ps, 1.9%; branch 9 at q = (0, 1/5, 2/5), ×4, 136 cm⁻¹, 5.8 km/s, 1.1 ps, 1.9%; branch 2 at q = (0, 1/5, 0), ×2, 28 cm⁻¹, 4.1 km/s, 3.8 ps, 1.7%. The modes nearest Γ also stand for the longer waves that the mesh misses, so their shares, and those of the lowest frequencies, depend on the mesh. The four-phonon rates are sampled at random, so the lifetime and share of a mode that is scattered mostly that way can be far off.", "It would be 37% higher without four-phonon scattering, the same with one isotope of each element, and the same by relaxation times. Tunnelling between modes gives 61% of it, or 0.87 W/(m K), which is left out of the shares of the heat above. Our own correction for the longest sound waves, which phono3py's mesh samples poorly, gives 6% of the conductivity. In grains of 100 nm, whose walls scatter every phonon, it is 1.37 W/(m K), or 96% as much. Of the heat in those grains, tunnelling aside, half is carried below 136 cm⁻¹ and nine tenths below 474, and the lowest three branches carry 37%. With the bulk crystal's tunnelling, the conductivity within such a grain is 1.19 W/(m K) along a, 1.23 along b and 1.69 along c. Tunnelling isn't calculated again for the mean values without four-phonon scattering, with one isotope of each element and in grains, but is held at 0.87 W/(m K).", "By the fitted force constants, the lowest optical mode at Γ is 73 cm⁻¹, moving the atoms mostly along a, with 93% of its kinetic energy on Y (80% on Y1 and 12% on Y2); and the lowest mode of the waves that double the cell, at the zone-boundary point q = (1, 0, 0) ≡ (0, 1, 0), is 22 cm⁻¹, with 60% of its kinetic energy on O (39% on O4 and 13% on O5) and 40% on Y (27% on Y2 and 13% on Y1). Under 40 cm⁻¹ the fit can be off by tens of cm⁻¹, and can hide a weak instability.", "At 600 K its phonons are strongly damped. Heat then also shifts their frequencies, which is left out, and can change the value by a third or more.", "A separate calculation of its harmonic spectrum, by frozen waves, found no imaginary mode at its own wavevectors.", "The remaining notes are on the crystal's structure and ground state.", "Without a U, the gap in r²SCAN of a compound with moments on an open d shell can be several times too narrow.", "The ground state leaves out spin–orbit coupling, which is strong on Ru, and can change or remove the moments, and with them the order and any gap."]}, "run_times": {"this_property": ["Drawing of randomly displaced supercells: 3 s on 4 vCPUs (AMD EPYC).", "r²SCAN single point, 32 runs (spin-polarised): from 63 s (66 atoms, 2×2×2 k-mesh) to 7.6 min (110 atoms, 2×2×2 k-mesh) on 4 vCPUs, summing to 68 min.", "r²SCAN single point, 32 runs (spin-polarised): from 17 s (66 atoms, 2×2×2 k-mesh) to 3.2 min (110 atoms, 6 k-points) on 16 vCPUs, summing to 32 min.", "r²SCAN single point, 10 runs (spin-polarised): from 3 s (110 atoms, 4 k-points) to 6 s (110 atoms, 18 k-points) on one H100 GPU, summing to 39 s.", "PBEsol+U single point (22 atoms, 36 k-points, spin-polarised): 19 s on 4 vCPUs (AMD EPYC 9R45).", "PBEsol+U relaxation, 3 runs (22 atoms, spin-polarised): from 11 s (36 k-points, 4 steps) to 18 s (144 k-points, 2 steps) on 16 vCPUs (AMD EPYC), summing to 41 s.", "PBEsol+U single point with band energies, 2 runs (22 atoms, 144 k-points, spin-polarised): 25 s (bands at 74 k-points) and 35 s (bands at 32 k-points) on 16 vCPUs.", "PBEsol+U DFPT permittivity and Born charges with their ground state (22 atoms, 72 k-points, 288-point k-mesh for the field's response in a reduced basis, spin-polarised): 3.5 min on one H100 GPU.", "phono3py and FourPhonon, phonon Boltzmann transport with three-phonon scattering and randomly sampled four-phonon processes, after a fit of force constants to given forces (22 atoms, 250 three-phonon q-points): 6.4 min on 16 vCPUs (AMD EPYC).", "Together these used 15 vCPU-hours and 4.1 min of an H100."]}}